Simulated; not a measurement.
{"material": "P6/mmm ThIr₅(0001) on I4/mcm TiSb₂(112)", "family": "joints between two conductors", "design": {"substrate": "TiSb2", "film": "ThIr5", "fit": 1}, "method": "One abrupt interface between two stoichiometric slabs in vacuum, at 0 K, with the film strained to the substrate. Indices are on the axes of each space group's standard setting. Each crystal was relaxed beforehand in r²SCAN+rVV10 in VASP. The learned potential PET-MAD ranked its faces and endings, and with D3 chose the arrangement, and but for magnetic metals and some other magnets set the film's thinning and inner displacements and each slab's far face, which DFT holds as they are. r²SCAN+rVV10 in our DFT code (PAW, 480 eV, dipole correction) relaxed up to 6 Å on each side of the interface, and the same atoms of each slab alone, for up to three pairs of endings. The values are those of the pair with the highest work of separation less the cost of its two cuts, which is the potential's less what the bare slabs gain in DFT.", "check_against_measurements": {"summary": "The works were compared with published values for 30 pairs. The 6 pairs of solid elements, whose values rest on estimated surface energies, were 0.27 J/m² off (root mean square), but the 24 of a metal on a carbide, nitride or boride, mostly measured as liquid drops and then raised by 28% (the median by which the solid metals' calculated surface energies exceed their liquids' measured surface tensions), were 1.3 J/m² too high on average, and their differences hardly beat predicting none (1.15 against 1.26 J/m²). The work functions of 41 faces, nearly all of elements, were 0.31 eV off, and 0.11 eV too low on average. Works between other compounds, and the distance, are unchecked. About a fifth of the library was added after this comparison: most of its magnets, ordered alloys and semimetals, every crystal of over 24 atoms, and those with Pr, Nd or a noble gas.", "properties": {"work of separation": {"bar": "missed, with an error in a change of 1.18 J/m², against a bar of 0.45 and 1.44 for predicting no change", "least_change_taken_as_resolved": "1.45 J/m²"}, "contact potential": {"bar": "missed, with an error in a change of 0.41 eV, against a bar of 0.30 and 0.82 for predicting no change", "least_change_taken_as_resolved": "0.45 eV"}}}, "warnings": ["Nothing tests how far the two crystals would react in time, or whether this interface could be grown. Other faces, endings or oxygen contents can give very different values."], "caution": "Some of these results are doubtful; see the notes after them.", "substrate": {"formula": "TiSb2", "space_group": "I4/mcm", "lattice_lengths_A": [6.677, 6.677, 5.785], "face": "(112)", "cells_in_the_ending": 1, "outer_planes_before_relaxing": "Sb, Sb at 1.0 Å, Ti₂Sb₂ at 1.7 Å, Sb at 2.5 Å", "on_the_relaxed_bare_face": "each element's outermost atom lies at a depth of 0.0 Å for Sb and 1.5 Å for Ti", "bare_work_function_eV": 4.68}, "film": {"formula": "ThIr5", "space_group": "P6/mmm", "lattice_lengths_A": [5.281, 5.281, 4.333], "face": "(0001)", "cells_in_the_ending": 1, "outer_planes_before_relaxing": "Ir₃, ThIr₂ at 2.2 Å", "on_the_relaxed_bare_face": "each element's outermost atom lies at a depth of 0.0 Å for Ir and 1.7 Å for Th", "note": "The lattice lengths are the unstrained crystal's, and the bare levels the strained film's.", "bare_work_function_eV": 5.25}, "fit": "2 cells of ThIr₅(0001) on 1 of TiSb₂(112), with [11-20] along [11-1], in 52.3 Å² and 66 atoms; the film is strained by +4.9% and +3.2% in the plane and −2.8% along its normal", "values": {"work_of_separation_J_per_m2": 3.9, "shortest_distance_across_A": 2.57, "contact_potential_eV": 0.58}, "standard_errors": {"work_of_separation_J_per_m2": 0.03, "contact_potential_eV": 0.08, "shortest_distance_across_A": 0.02}, "definitions": {"work_of_separation_J_per_m2": "The energy to part the interface into two relaxed slabs, with the film still strained.", "shortest_distance_across_A": "The shortest distance between an atom of the substrate and one of the film.", "contact_potential_eV": "The film's work function less the substrate's, on the bare faces that join.", "standard_errors": "Rough allowances for tied endings, a field in a slab, charge in r²SCAN's bands or a semimetal's gap on the k-mesh. They aren't statistical, and leave out the method's own error."}, "search": ["the learned potential PET-MAD, with D3's dispersion, relaxed 96 placings of 6 pairs of endings, and has a work of separation of 4.21 J/m² for this one", "TiSb₂ ends, before relaxing and in one cell of its face, in Sb, Sb at 1.0 Å, Ti₂Sb₂ at 1.7 Å, Sb at 2.5 Å", "ThIr₅ ends, before relaxing and in one cell of its face, in Ir₃, ThIr₂ at 2.2 Å"], "other_endings": ["in the same DFT with TiSb₂ ending in Sb, Ti₂Sb₂ at 0.7 Å, Sb at 1.5 Å, Sb at 2.5 Å, which ranks 0.00 J/m² behind: contact potential +0.73 eV and work of separation 3.83 J/m², with a bare work function of 4.52 eV for TiSb₂ and Ir–Ti nearest across (its joined cell's furthest atom, of Sb, moved 0.79 Å; less sure, for a slab that may have changed form)", "in the same DFT with TiSb₂ ending in Sb, Ti₂Sb₂ at 0.7 Å, Sb at 1.5 Å, Sb at 2.5 Å and ThIr₅ ending in ThIr₂, Ir₃ at 2.2 Å, which ranks 0.38 J/m² behind: contact potential +0.12 eV and work of separation 3.49 J/m², with a bare work function of 4.52 eV for TiSb₂, a bare work function of 4.64 eV for ThIr₅ and Ir–Sb nearest across (its joined cell's furthest atom, of Th, moved 0.77 Å; less sure, for a slab that may have changed form)", "another pair of endings ties with the first, in this ranking or in the potential's alone, so its values could have come first"], "bonding": "shortest distance across 2.57 Å (Ir–Sb, the film's atom first); contacts within 1.17 times their covalent radii and 0.7 Å of both atoms' shortest: Ir–Sb 32.5 per nm² at 2.57–3.10 Å, Ir–Ti 11.5 per nm² at 2.61–3.08 Å, Th–Sb 3.8 per nm² at 3.13–3.22 Å", "structure": {"cell_A": [[5.537, 0.0, 0.0], [0.0, 9.443, 0.0], [0.0, 0.0, 36.0]], "symbols": "Ti Ti Sb Sb Sb Sb Ti Ti Sb Sb Sb Sb Ti Ti Sb Sb Sb Sb Ti Ti Sb Sb Sb Sb Ti Ti Sb Sb Sb Sb Th Ir Ir Ir Ir Ir Th Ir Ir Ir Ir Ir Th Ir Ir Ir Ir Ir Th Ir Ir Ir Ir Ir Th Ir Ir Ir Ir Ir Th Ir Ir Ir Ir Ir", "substrate_atoms": 30, "positions_from_the_learned_potential_A": [[4.37, 4.78, 6.9], [4.37, 9.38, 6.9], [1.53, 5.57, 6.58], [1.52, 8.59, 6.58], [5.51, 2.36, 7.34], [4.33, 7.08, 8.47], [0.25, 0.03, 9.19], [0.24, 4.7, 9.2], [2.99, 0.93, 9.16], [2.98, 3.79, 9.15], [1.81, 7.08, 9.92], [0.23, 2.36, 10.91], [1.76, 4.72, 11.65], [1.76, 0.0, 11.65], [4.53, 5.65, 11.65], [4.53, 8.52, 11.65], [3.31, 2.36, 12.4], [1.74, 7.08, 13.37], [3.3, 9.44, 14.12], [3.29, 4.73, 14.12], [0.52, 0.94, 14.1], [0.51, 3.78, 14.1], [4.81, 7.08, 14.86], [3.42, 2.36, 15.76], [4.78, 4.62, 16.59], [4.81, 0.12, 16.62], [1.98, 5.45, 16.6], [1.97, 8.68, 16.59], [1.51, 2.32, 17.84], [4.66, 7.05, 18.08], [1.83, 2.3, 28.95], [2.28, 8.31, 29.41], [4.15, 0.95, 29.42], [3.24, 9.31, 27.17], [4.42, 2.3, 27.18], [0.45, 9.44, 27.5], [1.86, 2.35, 24.89], [1.65, 8.76, 25.22], [4.82, 0.67, 25.23], [3.3, 9.34, 23.09], [4.47, 2.36, 23.21], [0.53, 0.13, 22.9], [1.94, 2.37, 21.11], [1.88, 8.41, 20.97], [4.58, 1.04, 20.9], [3.38, 9.23, 18.9], [4.3, 2.34, 18.47], [0.57, 0.18, 18.93], [4.6, 7.02, 28.95], [5.05, 3.59, 29.41], [1.38, 5.67, 29.42], [0.47, 4.59, 27.17], [1.66, 7.02, 27.18], [3.21, 4.72, 27.5], [4.63, 7.07, 24.89], [4.42, 4.04, 25.22], [2.05, 5.39, 25.23], [0.53, 4.59, 23.11], [1.71, 7.07, 23.24], [3.33, 4.84, 22.89], [4.6, 7.12, 21.26], [4.7, 3.67, 20.91], [1.74, 5.69, 20.97], [0.59, 4.5, 18.84], [1.65, 7.07, 18.76], [3.38, 4.9, 18.95]], "relaxed_positions_A": [[4.37, 4.78, 6.9], [4.37, 9.38, 6.9], [1.53, 5.57, 6.58], [1.52, 8.59, 6.58], [5.51, 2.36, 7.34], [4.33, 7.08, 8.47], [0.25, 0.03, 9.19], [0.24, 4.7, 9.2], [2.99, 0.93, 9.16], [2.98, 3.79, 9.15], [1.81, 7.08, 9.92], [0.23, 2.36, 10.91], [1.76, 4.72, 11.65], [1.76, 0.0, 11.65], [4.53, 5.65, 11.65], [4.53, 8.52, 11.65], [3.31, 2.36, 12.4], [1.74, 7.08, 13.37], [3.26, 9.44, 14.12], [3.26, 4.72, 14.12], [0.49, 0.93, 14.1], [0.49, 3.79, 14.1], [4.8, 7.08, 14.9], [3.38, 2.36, 15.8], [4.74, 4.64, 16.6], [4.76, 0.09, 16.62], [1.91, 5.51, 16.61], [1.91, 8.64, 16.6], [1.49, 2.34, 17.93], [4.52, 7.06, 18.13], [1.89, 2.29, 28.96], [2.34, 8.3, 29.42], [4.21, 0.95, 29.43], [3.3, 9.31, 27.18], [4.48, 2.3, 27.19], [0.5, 9.43, 27.5], [1.92, 2.34, 24.89], [1.71, 8.76, 25.23], [4.88, 0.67, 25.23], [3.29, 9.43, 23.08], [4.66, 2.34, 23.23], [0.51, 0.03, 22.91], [1.93, 2.37, 21.12], [1.88, 8.38, 21.01], [4.59, 1.05, 20.94], [3.29, 9.24, 18.96], [4.16, 2.35, 18.58], [0.48, 0.19, 18.92], [4.66, 7.01, 28.96], [5.11, 3.58, 29.42], [1.44, 5.67, 29.43], [0.53, 4.58, 27.18], [1.72, 7.02, 27.19], [3.27, 4.71, 27.5], [4.69, 7.06, 24.89], [4.48, 4.03, 25.23], [2.11, 5.39, 25.23], [0.53, 4.66, 23.1], [1.9, 7.07, 23.27], [3.31, 4.73, 22.91], [4.62, 7.1, 21.26], [4.7, 3.67, 20.94], [1.76, 5.74, 21.02], [0.5, 4.51, 18.86], [1.49, 7.08, 18.8], [3.29, 4.9, 19.01]], "largest_force_eV_per_A": 0.034}, "notes_on_the_results": {"warnings": ["In the joined cell, through much of the slab of ThIr₅, some distances between neighbours have changed by about 0.4 Å beyond any strain, so it may no longer have the structure that is named."]}, "run_times": ["structure search with the learned potential PET-MAD and D3 (66 atoms): 274 s on 16 vCPUs (AMD EPYC).", "r²SCAN+rVV10 relaxation of a slab in our DFT code, 7 runs (30 to 66 atoms): 60 to 456 s each on 16 vCPUs (Intel Xeon).", "r²SCAN+rVV10 single point of a slab in our DFT code, 7 runs (30 to 66 atoms): 25 to 340 s each on 16 vCPUs (Intel Xeon)."]}